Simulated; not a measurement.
{"formula": "Mg2SiO4", "space_group": "P-3m1", "property": "point defect", "of": {"defect": "Mg vacancy", "site": ["Mg", "3f", 0.5, 0, 0.5]}, "method": {"name": "HSE06 supercell at one k-point, with the atoms held where r²SCAN left them after a search in PBEsol, and corrected for its size", "program": "VASP 6.6.1, with our DFT code for the band gap and the permittivities, and pydefect 0.10.1 for the correction", "known_error": "This sort of defect wasn't checked systematically, but donors' levels deeper than 0.1 eV were 0.3 eV from measured ones on average, and anion vacancies' 0.5 eV; it binds localised holes less deeply than our study in r²SCAN, by up to 2 eV in the widest gaps."}, "notes": ["At a charge of 0 or above, the vacancy's holes can bond the anions around it in many ways. So further starting structures brought those anions together, or moved one towards the empty site. The most promising new structures, if any, were also relaxed in r²SCAN, and count where it finds them clearly lower. A still lower one isn't ruled out.", "Only the nearest neighbours are listed, so longer bonds may be left out.", "The remaining notes are on the crystal's structure and ground state.", "A real form can lie above another if it is made at high pressure or temperature. DFT can also misrank two forms, as r²SCAN puts rutile above anatase, and hcp Co above bcc.", "The gap in r²SCAN is typically 20 to 30% too narrow, by our tests."], "caution": "Some of these results are doubtful; see the notes after them.", "structure": {"cell": {"a": 5.939, "c": 4.777}, "sites": [["Mg", "1a", 0, 0, 0], ["Mg", "3f", 0.5, 0, 0.5], ["Si", "2d", "1/3", "2/3", 0.073], ["O", "2d", "1/3", "2/3", 0.735], ["O", "6i", 0.1884, 0.8116, 0.2232]], "relaxed_in": "r²SCAN", "starting_structure": "a calculated one from the Materials Project"}, "values": {"host_band_gap_eV": 6.67, "stable_charges": null, "transition_levels": [{"charges": "+2/-1", "above_valence_band_eV": null, "below_conduction_band_eV": null}, {"charges": "-1/-2", "above_valence_band_eV": 1.84, "below_conduction_band_eV": 4.83}]}, "ground_state": {"method": "r²SCAN", "program": "our DFT code", "energy_above_hull_meV_per_atom": 66, "magnetic_order": "none"}, "notes_on_the_results": {"notes": ["Charges from +4 to −2 were calculated, in a supercell of 84 atoms whose images lie 9.6 Å apart. There, at one mean-value k-point, away from Γ, VASP relaxed 48 defect structures with PBEsol, and then, with r²SCAN, the best at each charge that the defect held. A relaxation stops, often at its first step in the second functional, once it is predicted to gain under 4 meV more in the first or 8 meV in the second, and that gain is counted. One that runs out of steps may have up to 50 meV left. The size correction (after Kumagai and Oba) uses a static permittivity of 6.7 to 7.9 by axis. Of two sites it is on the one that is lowest at a charge of −2, by 1.92 eV in PBEsol. Its other charges were started only there, and on another site its levels may differ.", "VASP then ran HSE06 on three of the defect's structures and on the perfect cell, with the atoms held. Those are the states that were stable in r²SCAN or might become so, and the hybrid hasn't tested any other charge. The valence-band top is the perfect cell's highest level, moved by r²SCAN's step from its k-point to the true top, and the gap of 6.7 eV is HSE06's by our DFT code.", "As the Fermi level rises through the gap, the defect's charge seems to go from +2 to −1, then −2. (+2/−1) isn't settled: at a charge of +1, no state was found that holds its electron, but with a calculated band mass of 0.42 free-electron masses that would be bound too tightly for a hydrogen-like model. The charge of +2 may not be stable at all, since the state at a charge of 0 may lie lower. The charge of −1 may not be stable at all, since the state at a charge of +1 may lie lower. (−1/−2) lies 1.84 eV above the valence-band top and 4.83 eV below the conduction-band bottom.", "Counting from the valence-band top, the study from r²SCAN's energies, in the same gap, has (+2/−1) unsettled at 0.46 eV; (−1/−2) at 2.85 eV. That study's energy at a charge of −1 isn't plain r²SCAN's, whose self-interaction tends to spread a carrier. The trapped hole's energy is taken from its orbital, as calculated in the same structure without that carrier. Not all of that study's levels are settled.", "At a charge of −2, its 6 nearest O (at first 2.05 to 2.09 Å away) move about 0.15 Å outwards. At a charge of −1, with one unpaired electron and 74% of the atoms' spin on one O, its 6 nearest O (at first 2.05 to 2.09 Å away) move about 0.1 Å outwards. At a charge of +2, one O atom nearby moves 2.0 Å, into the empty site, and then has 2 O at 1.38 to 1.68 Å.", "At a charge of +2, HSE06 leaves a force of 1.3 eV/Å, net of any in the perfect cell, on an atom, so that state might gain up to some tenths of an eV by relaxing. With self-interaction taken out, the study in r²SCAN traps a hole 2.85 eV from the valence-band top, at a charge of −1. Methods can differ by half an eV or more on such a carrier, even on one structure.", "These further numbers aren't settled. By HSE06's own states, at +2, −1 and −2, (+2/−1) lies 0.81 eV above the valence-band top.", "HSE06 often makes so wide a gap too narrow, by a few tenths of an eV or, in the widest, by over 2 eV, so levels may lie further from one edge or both than is given, and one just inside the true gap may be missed.", "The remaining notes are on the crystal's structure and ground state.", "The crystal lies 66 meV per atom above another structure of this formula, a measured one (COD 9014297) in space group Pnma."]}, "run_times": {"this_property": ["Our DFT code, r²SCAN single point (14 atoms, 80 k-points): 6 s on 4 vCPUs (AMD EPYC).", "Our DFT code, HSE06 single point (14 atoms, 48 k-points): 13 s on 16 vCPUs (AMD EPYC).", "Our DFT code, r²SCAN single point with band energies (14 atoms, 150 k-points, bands at 4 k-points): 9 s on 4 vCPUs (AMD EPYC).", "Our DFT code, r²SCAN DFPT Γ-point phonons, permittivity and Born charges with their ground state (14 atoms, 80 k-points, further k-points of its own for the field's response): 19 s on 16 vCPUs (AMD EPYC).", "pydefect, finite-size charge corrections, 55 runs: 2 to 5 s each on 4 vCPUs, summing to 2.7 min.", "Its runs, timed or not, include those on the perfect crystal, and the semilocal search for the defect's structures."]}}